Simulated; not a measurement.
{"formula": "Rb3GeF7", "space_group": "R-3m", "property": "refractive index and optical absorption", "method": {"name": "r²SCAN by independent particles, moved to HSE06's gap, without excitons, local fields, phonons or spin–orbit coupling", "program": "dft", "known_error": "In our tests on 54 crystals with direct gaps over 1.2 eV, it missed the refractive index measured below the gap by 3% on average, while Abbe numbers were about a quarter too high, and absorption near the edge was often only half the measured."}, "notes": ["The onsets rest on HSE06's gap, which is too narrow in such halides, and leave out excitons, which lower a real edge and so take back part of that error. In our tests on five, that gap lay from 1.5 eV under the measured edge of absorption to 0.3 above it.", "The remaining notes are on the crystal's structure and ground state.", "The gap of a halide in r²SCAN is typically 25 to 35% too narrow, by our tests."], "caution": "The crystal's structure or ground state is in some doubt; see the notes after the results.", "values": {"refractive_index_at_long_wavelengths": 1.41, "electronic_permittivity": 1.99, "refractive_index_at_589_nm": 1.42, "refractive_index_at_589_nm_by_polarisation": {"across c": 1.41, "along c": 1.42}, "birefringence_at_long_wavelengths": 0.004, "birefringence_at_589_nm": 0.005, "abbe_number": 100, "onset_of_direct_absorption_at_1_per_μm_eV": 6.73, "onset_above_band_gap_eV": 0.17, "onset_of_direct_absorption_at_10_per_μm_eV": 9.6, "direct_absorption_at_589_nm_per_μm": 0, "efficiency_of_an_ideal_solar_cell_0.5_μm_thick_by_direct_absorption_percent": 0.0}, "structure": {"cell": {"a": 8.016, "c": 10.888}, "sites": [["Rb", "9d", 0.5, 0, 0.5], ["Ge", "3b", 0, 0, 0.5], ["F", "3a", 0, 0, 0], ["F", "18h", 0.1068, 0.8932, 0.5941]], "relaxed_in": "r²SCAN", "starting_structure": "a calculated one from the Alexandria database"}, "ground_state": {"method": "r²SCAN", "program": "dft", "energy_above_hull_meV_per_atom": 26, "magnetic_order": "none"}, "notes_on_the_results": {"notes": ["Every transition is moved up by 1.31 eV, which makes the least direct gap 6.56 eV, as in HSE06. That is also its band gap.", "The transition across r²SCAN's least direct gap, at Γ, is weak: its Kane energy 2|p|²/m is 0.45 eV, as a mean over polarisations (0.68 across c and 0.00 along c). That is summed over the 2 transitions within about 0.03 eV of the lowest. The first transition at that point whose mean Kane energy is 1 eV or more lies 2.64 eV higher.", "Some polarisation reaches 1 per μm at 6.70 eV, and at 6.78 eV all of them do, a spread of 0.08 eV. By axis, it is first reached at 6.70 eV across c and 6.78 eV along c.", "Up to 14 eV, the mean ε₂, smoothed by 0.1 eV, has peaks of 1.7 at 10.7 eV and 1.6 at 13.2 eV.", "The remaining notes are on the crystal's structure and ground state.", "The crystal's relaxation began in space group Cm with 11 atoms in the primitive cell, and ended within 0.03 Å of the higher symmetry of space group R-3m.", "The crystal lies 26 meV per atom above another structure of this formula, one from the Materials Project in space group P4/mbm."]}, "run_times": {"this_property": ["HSE06 single point (11 atoms, 32 k-points): 10 s on 16 vCPUs (Intel Xeon).", "r²SCAN single point with independent-particle optics (11 atoms, 108 k-points, 86 bands, k·p interpolation between the k-points): 26 s on 4 vCPUs (Intel Xeon).", "r²SCAN single point with independent-particle optics (11 atoms, 108 k-points, 1 k-point for the optics, 25 empty bands): 12 s on 4 vCPUs (Intel Xeon).", "Together these used 5.2 vCPU-minutes."]}}